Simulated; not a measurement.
{"formula": "C18H28FeN14O2Se2", "space_group": "P-1", "property": "relaxed structure and formation energy", "method": {"name": "r²SCAN+rVV10", "program": "dft", "known_error": "On molecular and organic crystals with hydrogen in our tests, none with a Hubbard U, it put 14 formation energies 0.1 eV per atom below their measured enthalpies, and made volumes 5% too small, on average. Its competing phases and elements may have used one too. Put on one zero, their energies agreed within 0.13 meV per atom in nine of ten, but about one magnetic run in fifty ended in another state."}, "notes": ["The hull is built from a list of measured and predicted phases of these elements, in the same method. Most of those were relaxed by a learned potential and then loosely by DFT, which in a few left the potential's cell as it was.", "In our tests the cohesive energies of 22 transition metals missed by 0.4 eV per atom on average, and a compound carries its elements' errors in proportion.", "The formation energy leaves out zero-point energy, which matters with so much hydrogen.", "An organic compound can lie far above the hull and still keep, since its bonds change only over high barriers.", "The groups are judged by their atoms' distances, and leave out bonds to metals.", "A label such as C1 counts that element's sites, in the structure's order.", "Our list of phases has no other structure of this formula, so none was compared.", "The gap in r²SCAN+rVV10 is typically 20 to 30% too narrow, by our tests."], "caution": "Some of these results are doubtful; see the notes after them.", "values": {"formation_energy_eV_per_atom": -0.121, "energy_above_hull_meV_per_atom": 198, "cohesive_energy_eV_per_atom": 4.54, "band_gap_eV": 2.68, "gap_is_direct": true, "least_direct_gap_eV": 2.68, "density_g_per_cm3": 1.84, "volume_Å3_per_atom": 9.55, "magnetic_order": "none", "list_of_orders": [{"order": "spins opposed in all of the Fe–Fe pairs at 7.38 Å, all at 9.15 Å and none at 10.22 Å (3.2 μB on Fe)", "energy_meV_per_magnetic_atom": -0.2}, {"order": "spins opposed in all of the Fe–Fe pairs at 7.38 Å, all at 9.15 Å and all at 10.22 Å (3.2 μB on Fe)", "energy_meV_per_magnetic_atom": -0.2}, {"order": "parallel spins (3.2 μB on Fe)", "energy_meV_per_magnetic_atom": 0}, {"order": "spins opposed in none of the Fe–Fe pairs at 7.38 Å, none at 9.15 Å and all at 10.22 Å (3.2 μB on Fe)", "energy_meV_per_magnetic_atom": 0.0}], "covalent_groups_of_non_metals_per_formula_unit": {"C8H12N6": 2, "CNSe": 2, "H2O": 2}, "dimensions_of_bonding": 2, "is_polar": false, "nearest_neighbours_Å": {"O–H": 0.97, "C–H": 1.08, "C–N": 1.17, "C–Se": 1.78, "Fe–N": 1.89}, "neighbours": {"Fe": "6 N (2 at 1.89, 2 at 1.96 and 2 at 1.98 Å) [FeN₆ octahedron]", "C1, C3, C5 and C6": "1 H at 1.08 Å and 2 N at 1.32 to 1.36 Å (N–C–N 109 to 114°)", "C2": "1 N at 1.17 Å and 1 Se at 1.78 Å (N–C–Se 173°)", "C4 and C8": "2 H at 1.09 Å (108° apart), 1 N at 1.45 to 1.46 Å and 1 C at 1.52 Å (N–C–C 111 to 113°)", "C7 and C9": "2 H at 1.09 to 1.10 Å (106 to 107° apart) and 2 C at 1.52 Å (C–C–C 113°)", "O": "2 H at 0.97 and 0.98 Å (105° apart)", "N1": "1 C at 1.17 Å and 1 Fe at 1.89 Å (C–N–Fe 163°)", "N2 and N5": "2 C at 1.33 to 1.36 Å (104° apart) and 1 Fe at 1.96 to 1.98 Å", "N3 and N7": "1 C at 1.32 Å and 1 N at 1.35 Å (C–N–N 103 to 104°)", "N4 and N6": "2 C at 1.33 to 1.46 Å and 1 N at 1.35 Å", "H1": "1 O at 0.97 Å, facing 1 Se at 2.59 Å (O–H···Se 162°)", "H2, H4, H5, H6, H7, H8, H9, H10, H11, H12, H13 and H14": "1 C at 1.08 to 1.10 Å", "H3": "1 O at 0.98 Å, facing 1 N at 1.90 Å (O–H···N 164°)", "Se": "1 C at 1.78 Å"}, "lowest_mixture_of_other_formulas": [{"formula": "C3H6N6", "space_group": "P2_1/c", "share_of_atoms": 0.288, "formation_energy_eV_per_atom": -0.23}, {"formula": "NH3", "space_group": "P2_13", "share_of_atoms": 0.215, "formation_energy_eV_per_atom": -0.365, "structure_is_from": "the Materials Project"}, {"formula": "C", "share_of_atoms": 0.204}, {"formula": "NH4CH2O2N", "space_group": "Ibam", "share_of_atoms": 0.169, "formation_energy_eV_per_atom": -0.731, "structure_is_from": "the Materials Project"}, {"formula": "NH4FeSe2", "space_group": "C2/m", "share_of_atoms": 0.123, "formation_energy_eV_per_atom": -0.411, "structure_is_from": "our own calculations"}], "energy_above_that_mixture_meV_per_atom": 198}, "structure": {"cell": {"a": 7.381, "b": 9.149, "c": 10.219, "alpha": 114.76, "beta": 91.77, "gamma": 96.06}, "sites": [["Fe", "1a", 0, 0, 0], ["C", "2i", 0.0758, 0.8258, 0.6904], ["C", "2i", 0.1502, 0.7047, 0.0013], ["C", "2i", 0.1571, 0.0793, 0.7696], ["C", "2i", 0.2648, 0.0824, 0.5398], ["C", "2i", 0.2983, 0.269, 0.1568], ["C", "2i", 0.3842, 0.049, 0.1409], ["C", "2i", 0.4082, 0.5038, 0.5322], ["C", "2i", 0.4259, 0.544, 0.6924], ["C", "2i", 0.4711, 0.0845, 0.5362], ["O", "2i", 0.0166, 0.5697, 0.3121], ["N", "2i", 0.0741, 0.8013, 0.9826], ["N", "2i", 0.0859, 0.9673, 0.8111], ["N", "2i", 0.1348, 0.8454, 0.5775], ["N", "2i", 0.1866, 0.0072, 0.6296], ["N", "2i", 0.2429, 0.1098, 0.1005], ["N", "2i", 0.4638, 0.2999, 0.2257], ["N", "2i", 0.4795, 0.8391, 0.7824], ["H", "2i", -0.0652, 0.4251, 0.7733], ["H", "2i", 0.0274, 0.7082, 0.6868], ["H", "2i", 0.0756, 0.6679, 0.3928], ["H", "2i", 0.1849, 0.2088, 0.8353], ["H", "2i", 0.1962, 0.0146, 0.4312], ["H", "2i", 0.2272, 0.2052, 0.5834], ["H", "2i", 0.2222, 0.3603, 0.1503], ["H", "2i", 0.2922, 0.5471, 0.735], ["H", "2i", 0.3211, 0.387, 0.4775], ["H", "2i", 0.3347, 0.5932, 0.5153], ["H", "2i", 0.3877, 0.922, 0.1128], ["H", "2i", 0.4636, 0.8509, 0.3533], ["H", "2i", 0.4832, 0.8446, 0.5232], ["H", "2i", 0.4948, 0.455, 0.7133], ["Se", "2i", 0.2889, 0.5745, 0.0357]], "relaxed_in": "r²SCAN+rVV10", "before_relaxation": {"source": "a measured one from the Crystallography Open Database", "space_group": "P-1", "cell": {"a": 7.7, "b": 9.434, "c": 10.527, "alpha": 114.73, "beta": 90.98, "gamma": 96.37}, "sites": [["Fe", "1a", 0, 0, 0], ["C", "2i", 0.0841, 0.8295, 0.6781], ["C", "2i", 0.1583, 0.7014, 0.005], ["C", "2i", 0.1638, 0.0707, 0.7538], ["C", "2i", 0.271, 0.0758, 0.5321], ["C", "2i", 0.3122, 0.2692, 0.1604], ["C", "2i", 0.3873, 0.0604, 0.1504], ["C", "2i", 0.4137, 0.5069, 0.533], ["C", "2i", 0.431, 0.5467, 0.6882], ["C", "2i", 0.4702, 0.0791, 0.5324], ["O", "2i", 0.0073, 0.5774, 0.3083], ["N", "2i", 0.0721, 0.7791, 0.9799], ["N", "2i", 0.0935, 0.9644, 0.7955], ["N", "2i", 0.1415, 0.8467, 0.5676], ["N", "2i", 0.1933, 0.004, 0.6194], ["N", "2i", 0.2569, 0.1167, 0.1065], ["N", "2i", 0.4636, 0.3005, 0.2322], ["N", "2i", 0.4853, 0.8334, 0.7718], ["H", "2i", 0.0309, 0.5324, 0.7142], ["H", "2i", 0.0406, 0.7321, 0.6753], ["H", "2i", 0.0466, 0.6459, 0.405], ["H", "2i", 0.1891, 0.1778, 0.8111], ["H", "2i", 0.2202, 0.0176, 0.4367], ["H", "2i", 0.2429, 0.1826, 0.5655], ["H", "2i", 0.2523, 0.344, 0.1489], ["H", "2i", 0.3154, 0.5485, 0.7235], ["H", "2i", 0.3377, 0.4081, 0.4853], ["H", "2i", 0.3586, 0.5879, 0.5198], ["H", "2i", 0.3867, 0.9537, 0.127], ["H", "2i", 0.4803, 0.8671, 0.3715], ["H", "2i", 0.4842, 0.8603, 0.5176], ["H", "2i", 0.4852, 0.4656, 0.7019], ["Se", "2i", 0.3049, 0.5882, 0.0442]]}}, "measured": ["The calculation began from the structure of COD 4503395 (Gu et al., Crystal Growth & Design, 2008, doi:10.1021/cg7010666)."], "notes_on_the_results": {"notes": ["DFT reaches this structure both by itself and after a learned potential has taken the relaxation's first steps. No distortion of lower symmetry was looked for, except any that an order of spins or orbitals brings, so the crystal may be unstable against one.", "Its volume ends 10% smaller than in the measured structure from which it began. The calculation leaves out thermal and zero-point expansion.", "An atom of Fe has a shortest bond of 1.89 Å, against 2.14 in the starting structure. So it may have ended in a lower spin state than the real crystal's, and then the structure, moments and gap aren't the real one's.", "The strongest bonds, judged by their lengths, form layers and separate H₂O groups, and the shortest contact between those is N–H at 1.90 Å. Between atoms other than H it is O–N at 2.85 Å.", "The formation energy is relative to ferromagnetic bcc Fe, graphite, O₂ molecules, N₂ molecules, H₂ molecules and trigonal Se.", "This is the lowest state found from 15 collinear starts. The list's distances and energies, per Fe, are from rougher runs with fewer k-points, on one structure close to the final one. With the two compared states relaxed and with the full k-points, this state lies 490 meV per Fe below parallel spins. The list leaves out further states, from 0.0 up.", "The band gap is direct, at the zone-boundary point k = (0.5, 0, 0). The valence bands are as high at the zone-boundary point k = (0.5, 0, −0.5), to within 0.01 eV. Here k is in the reciprocal axes of the conventional cell."]}, "run_times": {"relaxation_and_ground_state": ["The learned potential PET-OMat, first guess at the structure, which DFT may not use (65 atoms): 46 s on 4 vCPUs (AMD EPYC).", "r²SCAN+rVV10 single point, 26 runs: from 11 s (65 atoms, 18 k-points, light settings) to 82 s (130 atoms, 48 k-points, spin-polarised, light settings) on 16 vCPUs (AMD EPYC), summing to 21 min.", "r²SCAN+rVV10 relaxation, 11 runs: from 27 s (65 atoms, 60 k-points, 2 steps) to 5.9 min (65 atoms, 36 k-points, spin-polarised, 22 steps) on 16 vCPUs (AMD EPYC), summing to 30 min.", "r²SCAN+rVV10 single point with band energies, 3 runs (65 atoms, 18 k-points): from 20 s (bands at 51 k-points) to 30 s (bands at 30 k-points) on 16 vCPUs (AMD EPYC), summing to 80 s.", "Together these used 14 vCPU-hours."]}}